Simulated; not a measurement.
{"formula": "Zn8Se7S", "space_group": "F-43m", "property": "spin–orbit splittings at the band edges", "method": {"name": "r²SCAN with spin–orbit coupling", "program": "dft", "known_error": "In our tests on 11 semiconductors with no atom heavier than tellurium, r²SCAN's split-off energies were typically 5% under the measured ones (in Carrier and Wei, arXiv:cond-mat/0403409), while its gaps are usually too narrow, and its spin splittings have had only one test against measurement (Sakano et al., arXiv:1205.3005)."}, "notes": ["The bands, and so the gap, were made self-consistent with spin–orbit coupling, with no atom moved.", "The remaining notes are on the crystal's structure and ground state.", "The gap in r²SCAN is typically 20 to 30% too narrow, by our tests."], "values": {"r²SCAN_gap_without_the_coupling_eV": 1.91, "r²SCAN_gap_with_the_coupling_eV": 1.8, "valence_top_at": "Γ", "conduction_bottom_at": "Γ", "valence_split_off_energy_eV": 0.35, "valence_spin_splitting_meV": 0, "conduction_spin_splitting_meV": 0, "conduction_spin_splitting_coefficient_α_eV_Å": "under 0.05"}, "structure": {"cell": {"a": 11.264}, "sites": [["Zn", "16e", 0.1252, 0.1252, 0.1252], ["Zn", "16e", 0.6216, 0.6216, 0.6216], ["Se", "4a", 0, 0, 0], ["Se", "24g", 0.5006, 0.25, 0.25], ["S", "4b", 0.5, 0.5, 0.5]], "relaxed_in": "r²SCAN", "starting_structure": "an ordered model of a disordered alloy, made by putting other elements into a structure from the Materials Project or the Crystallography Open Database and relaxing it with the learned potential PET-OMat"}, "ground_state": {"method": "r²SCAN", "program": "dft", "energy_above_hull_meV_per_atom": 5, "magnetic_order": "none"}, "notes_on_the_results": {"notes": ["Without the coupling, the valence edge at Γ is a threefold level. With it, the edge there is fourfold, counting spins, and a twofold level lies 347 meV lower, which is the split-off energy.", "Without the coupling, the conduction edge isn't a threefold level that lies clear of the other bands, so it gets no split-off energy.", "Spins at the valence edge: the band's two branches lie within 1 meV of each other. At Γ the level is fourfold, or nearly, so no one linear coefficient describes it.", "Spins at the conduction edge: the band's two branches lie within 1 meV of each other. Near Γ they have no splitting that is linear in k, or one with a coefficient under 0.05 eV Å."]}, "run_times": {"this_property": ["r²SCAN+SOC single point with band energies (16 atoms, 3×3×3 k-mesh, with a search for the band edges over many further k-points): 48 s on 16 vCPUs (AMD EPYC)."]}}